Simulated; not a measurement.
{"formula": "BaAg2S2", "space_group": "P-3m1", "property": "doping limits", "method": {"name": "r²SCAN supercells of the charged native defects, at one k-point, corrected for their size, and set against HSE06's band edges", "program": "VASP 6.6.1, with our DFT code for the band edges and the permittivity, and pydefect 0.10.1 for the correction", "known_error": "Where two crystals' limits differed by 0.75 eV or more, the one with the lower value had reached the higher measured carrier density in 26 of 26 p-type pairs, mostly against three oxides, and 36 of 47 n-type ones, and in wide gaps the limits can be too hopeful by 0.7 eV or more."}, "notes": ["The limits are from vacancies of Ag, Ba and S; interstitial Ag, Ba and S; the antisites S on Ag, S on Ba, Ag on S, Ba on S, Ba on Ag and Ag on Ba. Net charges are in brackets, with any spin. With its electrons paired, each is taken at its usual charges, or, if it has none, at growing charges of both signs, up to one that is too great for it, and beyond 4 only as far as its ions' full charges lead. Unpaired electrons are tried where one of those states has a level for them. A listed state needn't be the defect's stable one anywhere in the gap, and at a high charge may include carriers that the host traps beside it. The supercell has 50 atoms, and its images lie 10.5 Å apart. There, at one mean-value k-point, away from Γ, VASP relaxed 50 defect structures with PBEsol, and then, with r²SCAN, each defect's best at each charge that it held. A relaxation stops, often at its first step in the second functional, once it is predicted to gain under 4 meV more in the first or 8 meV in the second, and that gain is counted. One that runs out of steps may have up to 50 meV left. The size correction (after Kumagai and Oba) uses a static permittivity of 13.4 to 15.9 by axis.", "A limit is the Fermi level at which the first of these native defects costs nothing, and says nothing of whether a dopant dissolves or is shallow.", "The remaining notes are on the crystal's structure and ground state.", "A real form can lie above another if it is made at high pressure or temperature. DFT can also misrank two forms, as r²SCAN puts rutile above anatase, and hcp Co above bcc.", "r²SCAN puts Cu's and Ag's filled d levels too high, so such a compound's gap is typically 0.6 to 1.1 eV too narrow, and can close."], "caution": "The crystal's structure or ground state is in some doubt; see the notes after the results.", "structure": {"cell": {"a": 4.385, "c": 7.241}, "sites": [["Ag", "2d", "1/3", "2/3", 0.3764], ["Ba", "1a", 0, 0, 0], ["S", "2d", "1/3", "2/3", 0.7441]], "relaxed_in": "r²SCAN", "starting_structure": "a measured one from the Crystallography Open Database"}, "values": {"host_band_gap_eV": 1.97, "p_type_limit_above_valence_band_eV": null, "n_type_limit_below_conduction_band_eV": 0.61, "growth_for_these_limits": "the best for each doping"}, "ground_state": {"method": "r²SCAN", "program": "our DFT code", "energy_above_hull_meV_per_atom": 26, "magnetic_order": "none"}, "notes_on_the_results": {"notes": ["Aligned by the mean electrostatic potential, HSE06's valence-band top lies 0.47 eV below r²SCAN's, and its conduction-band bottom 0.19 eV above r²SCAN's, whose gap is 1.30 eV with the supercell's settings. The chemical potentials are bounded by the crystal's competing phases, calculated in our DFT code with r²SCAN at 0 K. Any lower form of its own formula is ignored. These energies put the crystal 7 meV per atom above its competing phases of other formulas, which is within the functional's error, so it is taken as level with them, which narrows the chemical potentials' range or fixes them.", "p-type limit: not settled, since the whole cell rearranged around S on Ba (2+), which might pin first. The structures that did settle put it at 0.34 eV or more, counted from the valence-band top into the gap. With the Fermi level at that value, interstitial Ag (+) costs nothing. This is with chemical potentials, counted from the elements at 0 K, of −0.11 eV for Ag, −4.63 eV for Ba and −0.23 eV for S, in equilibrium with solid BaS from the Materials Project, solid BaAg₈S₅ from the Materials Project and solid Ba₂Ag₈S₇ from the Materials Project.", "In that growth, with the Fermi level at the valence-band top, the formation energies, in the order in which the donors would pin it, are −0.34 eV for interstitial Ag (+), −0.15 eV for interstitial Ba (2+), 0.56 eV for the S vacancy (2+), 0.98 eV for S on Ag (+), 1.08 eV for Ba on Ag (+) and 1.63 eV for Ag on S (+). For Ba on S (2+) and Ba on S (4+) there is only a rough estimate from PBEsol, by which each would pin the Fermi level later. Interstitial Ag (+) has 6 Ag at 2.84 to 2.87 Å, 6 S at 3.01 to 3.08 Å and 2 Ba at 3.67 to 3.69 Å.", "n-type limit: 0.61 eV, counted from the conduction-band bottom into the gap. With the Fermi level there, the Ag vacancy (−) costs nothing. This is with chemical potentials, counted from the elements at 0 K, of 0.00 eV for Ag, −4.41 eV for Ba and −0.44 eV for S, in equilibrium with elemental Ag, solid BaS from the Materials Project and solid BaAg₈S₅ from the Materials Project.", "In that growth, with the Fermi level at the conduction-band bottom, the formation energies, in the order in which the acceptors would pin it, are −0.61 eV for the Ag vacancy (−), −0.95 eV for the Ba vacancy (2−), −0.30 eV for Ag on Ba (−), 0.10 eV for S on Ba (2−), 1.10 eV for interstitial S (2−), 0.76 eV for the Ba vacancy (−, spin 1/2), 0.99 eV for S on Ba (−, spin 1/2), 1.52 eV for interstitial S (−, spin 1/2), 5.85 eV for Ag on S (3−) and 3.90 eV for Ag on S (−, spin 1). Where a defect costs more at a greater charge, by these energies it never takes that charge with the Fermi level in the gap. For S on Ba (4−), Ba on S (2−) and Ba on S (4−) there is only a rough estimate from PBEsol, by which each would pin the Fermi level later. Around the Ag vacancy (−), one Ag atom nearby moves 1.5 Å, to lie between two empty sites, and then has 2 S at 2.35 Å.", "S on Ag (3+), S on Ag (2+), S on Ba (4+), S on Ba (3+), Ag on S (3+) and Ag on S (2+) are left out, since each doesn't hold that charge here, and takes electrons from the valence band or from distant atoms. The S vacancy (2−), the S vacancy (−) and Ag on S (2−) are left out, since each doesn't hold that charge here, and gives electrons to the conduction band or to distant atoms. Whether a defect holds a charge was tested only in PBEsol or r²SCAN, so a state that is left out might be held with the Fermi level between r²SCAN's band edge and HSE06's. A hole or an electron in a wide orbital that is made of a band's own states is taken to move with that band's edge from r²SCAN to HSE06. The formation energies above include that change, which is 0.47 eV for the Ba vacancy (−, spin 1/2) and 0.38 eV for Ag on S (3−).", "The remaining notes are on the crystal's structure and ground state.", "The crystal lies 26 meV per atom above another structure of this formula, one from our own calculations in space group R-3."]}, "run_times": {"this_property": ["Our DFT code, r²SCAN single point (5 atoms, 108 k-points): 7 s on 4 vCPUs (Intel Xeon).", "Our DFT code, HSE06 single point (5 atoms, 144 k-points): 25 s on 16 vCPUs (Intel Xeon).", "Our DFT code, r²SCAN single point with band energies (5 atoms, 196 k-points, bands at 4 k-points): 9 s on 4 vCPUs (Intel Xeon).", "Our DFT code, r²SCAN DFPT Γ-point phonons, permittivity and Born charges with their ground state (5 atoms, 240 k-points, further k-points of its own for the field's response): 23 s on 16 vCPUs (AMD EPYC).", "pydefect, finite-size charge corrections, 67 runs: 1 to 4 s each on 4 vCPUs, summing to 2.7 min.", "Its runs, timed or not, include those on the perfect crystal, and any on an element, but not those behind its hull of competing phases."]}}